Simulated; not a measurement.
{"formula": "ZrPtSi2", "space_group": "Cmcm", "property": "plasma frequency and Fermi velocity", "method": {"name": "r²SCAN", "program": "The DFT code and BoltzTraP2 26.3.1", "known_error": "In our tests on 28 metals, its plasma frequencies missed the measured ones by 13% in the median and were mostly too high, most of all in the magnets Fe and FeSn, at 1.7 and 2.6 times the measured."}, "notes": ["BoltzTraP2 interpolated the bands from 5161 irreducible k-points. The sums over the Fermi surface are at 300 K, without spin–orbit coupling. The plasma frequency is Drude's, unscreened. All electrons are taken to have one mean free path λ, which isn't calculated. Correlations that make electrons heavier are left out."], "structure": {"cell": {"a": 3.758, "b": 17.844, "c": 3.918}, "sites": [["Zr", "4c", 0, 0.0812, 0.25], ["Pt", "4c", 0, 0.3322, 0.25], ["Si", "4c", 0, 0.464, 0.25], ["Si", "4c", 0, 0.7473, 0.25]], "relaxed_in": "r²SCAN", "starting_structure": "a calculated one from the Alexandria database"}, "values": {"plasma_frequency_eV": 3.3, "rms_fermi_velocity_1e5_m_per_s": 6.43, "resistivity_times_mean_free_path_1e-16_ohm_m2": 30.7, "lowest_plasma_frequency_eV": 2.82, "highest_plasma_frequency_eV": 3.7, "resistivity_times_mean_free_path_along_best_axis_1e-16_ohm_m2": 24.8, "resistivity_times_mean_free_path_along_worst_axis_1e-16_ohm_m2": 42.0}, "ground_state": {"method": "r²SCAN", "program": "dft", "energy_above_hull_meV_per_atom": 42, "magnetic_order": "none"}, "notes_on_the_results": {"notes": ["The plasma frequency is 3.70 eV along a, 3.34 along c and 2.82 along b, with a root mean square of 3.30. On their own k-mesh, these sums have 0.17 states per eV and atom at the Fermi level.", "The resistivity times λ is 24.8 × 10⁻¹⁶ Ω m² along a, 29.7 along c and 42.0 along b, with a harmonic mean of 30.7."]}, "run_times": {"this_property": ["r²SCAN single point with band energies (8 atoms, 384 k-points, bands at 108 k-points): 13 s on 4 vCPUs (AMD EPYC).", "r²SCAN single point with band energies, 10 runs (8 atoms, 384 k-points): from 9 s (bands at 275 k-points) to 28 s (bands at 1,721 k-points) on 16 vCPUs (AMD EPYC), summing to 2.4 min.", "BoltzTraP2, band interpolation and Boltzmann transport, 4 runs (8 atoms, 4 bands): from 4 s (108 irreducible k-points) to 19 s (1,770 irreducible k-points) on 4 vCPUs, summing to 33 s.", "BoltzTraP2, band interpolation and Boltzmann transport (8 atoms, 4 bands, 5,161 irreducible k-points): 84 s on 32 vCPUs (AMD EPYC).", "Together these used 86 vCPU-minutes."]}}